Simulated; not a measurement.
{"fragment": "SiH3CH3", "formula": "SiCH6", "covered_by": "PF3*, 2 in the cell, or 1.8 a nm²", "face": "CoSi₂(111)", "about": "Part of a network of reactions for the thermal atomic layer deposition of CoSi2 on itself. The slab was cut from the crystal at rev-vdW-DF2's lattice (a = 5.349 Å), and is 10.7 Å thick, with its lowest 50% of atoms held and Si outermost. In rev-vdW-DF2 it had the lowest surface energy of 18 endings of 9 low-index faces that aren't polar, each in its smallest cell, at chemical potentials midway between those of the film's equilibria with its two neighbouring solids. In rev-vdW-DF2's tests of this slab with Cl, CO and an adatom, a finer k-mesh than the energies' moved an energy of adsorption by up to 0.02 eV (1.6%), a wider cell (where the site was the same) by 0.01 eV (1.2%), and more held layers by 0.09 eV (7.5%), where the percentages are of those energies' mean size.", "method": "Plane-wave PAW DFT in our DFT code. rev-vdW-DF2 made the structures and vibrations, from starts that learned potentials proposed, and r²SCAN+rVV10, optB88-vdW and RPBE are single points on those structures. optB88-vdW is close kin to rev-vdW-DF2, so their agreement shows little. RPBE has no dispersion, so it binds large fragments too weakly, to the slab and to each other. A star marks what is adsorbed. Energies are electronic, with no zero-point energy unless they say so. PET-MAD ran with D3 dispersion. The slab is Co36Si72, with its lowest 54 atoms held, in a cell of 1.12 nm² by 30 Å, with a dipole correction. Its k-mesh is 2×2 shifted for structures and 3×3 shifted for energies, which are extrapolated from a Gaussian smearing of 0.2 eV. Each energy had a search for lower electronic states. rev-vdW-DF2's also tested for a magnet, and the other methods have spin only where it found one. In a bond or a structure the slab's atoms are marked (s) and the layer's (l), and z is from the slab's highest atom under the layer alone. Atoms count as bonded within 1.22 times the sum of their covalent radii plus 0.1 Å, and hollows of different stacking aren't told apart. Wavenumbers are with the slab held still, so by the reduced mass the stretch of a bond to one of its atoms is too low, by up to about half where that atom is much the lighter. The layer is held still too, so the stretch of a heavy atom's bond to one of its light atoms can be several times too low. The layer's copies are spectators, and whatever the equation names is added to them. Every structure has that same count, which stay whole on the slab but are arranged anew, and its energy is taken against the layer alone, as its own search arranged it, which needn't be the lowest way. What is added can squeeze the spectators into the rest of a small cell, which can cost more than on a wide face at this coverage. Only a metal atom that is added, bare or in a complex, may bond to spectators, and not if one of its ligands is their like. Any other bond to one counts as another species, and so as another step. Whether such a layer would form, or last at a process's temperature, isn't tested here.", "the_layer_alone_in_rev-vdW-DF2": {"copies_by_their_bonds": {"P to 1 Co": 2}}, "known_errors": ["Against 9 binding energies of H, O and small molecules on Ru, Rh and Ir, derived from measurements, the mean absolute error was 0.33 eV (29% of the mean size) in rev-vdW-DF2, 0.49 (43%) in r²SCAN+rVV10, 0.33 (29%) in optB88-vdW and 0.29 (25%) in RPBE. In rev-vdW-DF2, all of them were too strong. RPBE's error is mostly that of NH₃ and two alkanes, which it binds too weakly or not at all. In rev-vdW-DF2, 7 differences between them of over 0.2 eV (0.61 on average) were 25% off, and 100% had the right sign. So rev-vdW-DF2 missed our pass mark (0.2 eV and 25%, with differences under 50% off and 85% right in sign). Trends between faces are barely tested. No measured case had a halogen, a precursor or a large ligand, or was on Mo or a compound.", "That check is of clean faces. Among spectators only two values were checked, water's binding among O on Ru and CO's barrier to burning among O on Rh (with 0.44 of a layer, against the measured 0.5), and the mean absolute error was 0.18 eV (20% of the mean size) in rev-vdW-DF2, 0.33 (37%) in r²SCAN+rVV10, 0.18 (21%) in optB88-vdW and 0.27 (30%) in RPBE. These are too few for a pass.", "A lower arrangement may exist. A fragment that is no step's reactant has seldom had such a start.", "Of 161 random states and tops on covered faces, a search twice as long from another seed found one lower by over 0.1 eV for 29 (18%), by 1.12 eV at most, and only a higher one for 25. It found one for 1 of the 2 that had none.", "In 14 random cases with no spin in the narrower cells, VASP's r²SCAN+rVV10 gave the saddles' heights over their two ends within 0.008 eV of this program's on average (1.0% of their mean size), and 0.04 eV at worst."], "search": "The learned potential PET-MAD relaxed 56 starts, and then 32 changes to the lowest. The starts brought the free molecule down onto the layer or into a hole in it, or took its poses from the clean face, so a lower form may lie behind a barrier. Some were set aside, as a spectator rose out of contact with the slab (1 start). Another learned potential relaxed the lowest again. DFT relaxed 5 of the proposed structures.", "reaction": "SiH3CH3(g) → SiH3CH3*", "its_energy_eV": {"covered": {"rev-vdW-DF2": -0.33, "r²SCAN+rVV10": -0.32, "optB88-vdW": -0.42, "RPBE": 0.14, "range": "0.56 eV, 185% of their mean size (0.10 eV without RPBE)", "signs": "differ, but only by RPBE's"}, "clean": {"rev-vdW-DF2": -0.28, "r²SCAN+rVV10": -0.28, "optB88-vdW": -0.35, "RPBE": 0.14}}, "rise_from_the_clean_face_eV": {"rev-vdW-DF2": -0.06, "r²SCAN+rVV10": -0.05, "optB88-vdW": -0.08, "RPBE": 0.0, "range": "0.08 eV, of values near zero (0.03 eV without RPBE)", "signs": "too near zero to tell"}, "in_rev-vdW-DF2": {"bonded": "it lies clear of the slab", "bonded_on_the_clean_face": "no bond to the slab", "bonds_to_the_slab_Å": "none, and the nearest contact is 2.71 Å", "own_bonds_Å": {"C1–H2": 1.1, "C1–H3": 1.1, "C1–H4": 1.1, "C1–Si5": 1.88, "Si5–H6": 1.49, "Si5–H7": 1.5, "Si5–H8": 1.5}, "bader_charge_e": -0.01, "bader_charges_e": {"C1": -0.72, "H2": 0.02, "H3": 0.0, "H4": 0.02, "Si5": 2.66, "H6": -0.66, "H7": -0.67, "H8": -0.66}, "work_function_eV": {"the_layer_alone": 5.28, "with_it": 5.17}, "wavenumbers_cm-1": "21 31 45 62 86 116 214 491 504 684 843 855 902 910 919 1240 1403 1407 2087 2145 2156 2938 3007 3022", "to_the_nearest_spectators_Å": ["H2–F(l) 3.02", "Si5–F(l) 4.16"], "structure_Å": "C1 0.00 0.00 3.42; H2 1.07 -0.23 3.56; H3 -0.12 0.45 2.42; H4 -0.29 0.76 4.16; Si5 -1.05 -1.54 3.59; H6 -0.92 -2.13 4.96; H7 -2.49 -1.25 3.33; H8 -0.61 -2.59 2.60; F(l) 3.65 0.97 2.59; F(l) 2.46 -3.52 2.58"}, "run_times": ["a search for a fragment's layers with the learned potential PET-MAD (144 atoms): 6,274 s on 16 vCPUs (AMD EPYC).", "anneals by molecular dynamics, and relaxations with a learned potential, and not DFT (116 atoms): 152 s on one shared H100.", "relaxations with a learned potential, and not DFT, 2 runs (116 to 124 atoms): 1 s each on one shared H100.", "rev-vdW-DF2 relaxation of a slab in our DFT code, 8 runs (116 to 124 atoms): 43 to 381 s each on 16 vCPUs (AMD EPYC, Intel Xeon).", "rev-vdW-DF2 single point on a slab in our DFT code, with a search for lower electronic states, 4 runs (116 to 124 atoms): 32 to 543 s each on 16 vCPUs (AMD EPYC, Intel Xeon).", "a search for a fragment's poses with the learned potential PET-MAD (116 atoms): 363 s on 16 vCPUs (AMD EPYC).", "a search for a fragment's poses among spectators with the learned potential PET-MAD (124 atoms): 405 s on 16 vCPUs (AMD EPYC).", "r²SCAN+rVV10 single point on a slab in our DFT code, with a search for lower electronic states, 2 runs (116 to 124 atoms): 388 to 801 s each on 16 vCPUs (AMD EPYC, Intel Xeon).", "optB88-vdW single point on a slab in our DFT code, with a search for lower electronic states, 2 runs (116 to 124 atoms): 56 to 61 s each on 16 vCPUs (AMD EPYC).", "RPBE single point on a slab in our DFT code, with a search for lower electronic states, 2 runs (116 to 124 atoms): 74 s each on 16 vCPUs (AMD EPYC, Intel Xeon).", "rev-vdW-DF2 force constants of an adsorbate by finite differences in our DFT code, 2 runs (124 atoms): 371 to 556 s each on 16 vCPUs (AMD EPYC)."]}